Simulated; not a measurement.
{"formula": "Ba2CeWO6", "space_group": "P-1", "property": "band gap", "method": {"name": "HSE06, without phonons or spin–orbit coupling", "program": "dft", "known_error": "In our one test on a magnet of a 4d or 5d metal HSE06's gap was about 2 eV wider than the measured one, and in 44 magnetic insulators of 3d metals it missed by 0.7 eV on average."}, "notes": ["Whether the gap is direct is judged in the zone of the magnetic cell, which is twice as large as the crystal's primitive cell and folds its bands.", "Spin–orbit coupling, which is left out, splits a partly filled f shell, and may change this gap markedly.", "An atomic sphere holds only a third to three quarters of a 4d or 5d ion's spin.", "The remaining notes are on the crystal's structure and ground state.", "An order of f orbitals can distort a crystal far more here than it really does.", "The gap in r²SCAN+U may be too narrow, but a U on Mo or W can also open a gap in a crystal that is really a metal.", "The magnetic orders were compared without spin–orbit coupling, which is strong on W, and can change which is lowest.", "r²SCAN+U can choose the wrong magnetic order, or give one to a crystal that really has none."], "caution": "Some of these results are doubtful; see the notes after them.", "structure": {"cell": {"a": 6.018, "b": 6.069, "c": 6.091, "alpha": 59.88, "beta": 60, "gamma": 88.98}, "sites": [["Ba", "2i", 0.2452, 0.7405, 0.5077], ["Ce", "1a", 0, 0, 0], ["W", "1e", 0.5, 0.5, 0], ["O", "2i", 0.226, 0.3051, 1.0056], ["O", "2i", 0.2479, 0.3019, 0.4638], ["O", "2i", 0.3389, 0.7828, 0.9515]], "relaxed_in": "r²SCAN+U (U = 1 eV on Ce and 3 eV on W)", "starting_structure": "a calculated one from the Alexandria database"}, "values": {"band_gap_eV": 1.06, "gap_type": "indirect", "least_direct_gap_eV": 1.12, "band_gap_with_spin_orbit_eV": null, "sizes_of_the_largest_moments_within_atomic_spheres_μB": {"Ce": 0.93, "W": 0.4}}, "ground_state": {"method": "r²SCAN+U", "program": "dft", "energy_above_hull_meV_per_atom": 21, "band_gap_eV": 0.44, "band_gap_with_spin_orbit_eV": 0.38, "magnetic_order": "antiferromagnetic"}, "notes_on_the_results": {"notes": ["HSE06's result is from a start with the d or f orbitals filled another way.", "From the usual start a spin shrank or turned over, and the run ended within 1 meV per atom of it, with no atom moved.", "HSE06 can hold up moments and open a false gap in a compound of a 4d or 5d metal that is really a metal, as many ruthenates and molybdates are.", "HSE06 with spin–orbit coupling isn't set up here for magnets. The change that the coupling makes in r²SCAN+U would leave a gap of 1.01 eV, but what it does to this partly filled shell there needn't hold in HSE06.", "The remaining notes are on the crystal's structure and ground state.", "One compound that might be among its lowest competing phases, Ce₁₆O₂₇ (from the Materials Project, space group P1, with 86 atoms in its primitive cell), went uncalculated, so the energy above the hull may be too low.", "The lowest calculated mixture of competing phases rests on the fitted energy of W, with which that metal's compounds are usually off by 0.1 eV for each of its atoms, and seldom by over 0.3. Alloys and other metal-rich compounds of W are left out in r²SCAN+U, and one of them might lower the mixture."]}, "run_times": {"this_property": ["HSE06 single point with band energies, 2 runs (20 atoms, 24 k-points, bands at 7 k-points, spin-polarised): 14 to 17 min each on 16 vCPUs (Intel Xeon).", "PBEsol+U single point, 2 runs (20 atoms, 8 k-points, spin-polarised): 28 to 42 s each on 4 vCPUs (Intel Xeon).", "PBEsol+U search for the lowest filling of the orbitals (20 atoms, 8 k-points, spin-polarised, light settings): 2.4 min on 4 vCPUs (Intel Xeon).", "Together these used 8.5 vCPU-hours."]}}